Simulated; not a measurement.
{"formula": "CaYGaGe", "space_group": "Amm2", "property": "optical response and colour of a metal", "method": {"name": "r²SCAN", "program": "dft", "known_error": "In our tests on 21 metals, its reflectance near 633 nm missed the measured one by 4 percentage points in the median, but by 19 to 28 in copper, TiN and AuAl₂, and in an earlier test by 38 in VN."}, "notes": ["The spectrum is that of independent particles, without local fields or spin–orbit coupling. The free electrons' damping isn't calculated, but taken as 0.1 eV. The transitions between bands are smeared by 0.1 eV, and their lifetimes, which would smooth peaks and dips, are left out.", "A reflectance is a flat surface's at normal incidence, and the colour is that of its mirror reflection in daylight. They and ε are means over polarisations. The film is free-standing and has that mean ε, and the sunlight is AM1.5G. The sphere is far smaller than the wavelength, and a value for a range is a mean over photon energy. The dip is the lowest clear local minimum from 390 to 750 nm, and its place is only rough.", "These are the figures of the magnetic order that is given, and can change much with that order. The plasma energy and colour can be far off if the moments are false.", "The lowest plasmon is taken as the first energy at which ε₁ rises through zero with an ε₂ under 2, or under 5 if that zero is sharp. The strongest peak of energy loss can lie far higher. Over 8 eV ε₁ often grazes zero, so the plasmon can be many eV wide, and another zero could have counted. Its energy hasn't been tested against measurement."], "caution": "The crystal's structure or ground state is in some doubt; see the notes after the results.", "values": {"unscreened_plasma_energy_of_free_electrons_eV": 2.81, "least_unscreened_plasma_energy_over_polarisations_eV": 2.22, "polarisation_of_plasmon_and_onset": "along b", "lowest_plasmon_eV": 13.8, "interband_onset_eV": null, "reflectance_percent": {"450 nm": 45, "550 nm": 40, "633 nm": 44, "650 nm": 45}, "permittivity_at_633_nm": {"ε1": 4.1, "ε2": 15}, "dip_in_reflectance": {"wavelength_nm": 560, "reflectance_percent": 40}, "interband_ε2": {"0.5 eV": 19, "0.75 eV": 19, "1 eV": 12, "1.25 eV": 14, "1.5 eV": 16, "2 eV": 14, "3 eV": 14, "5 eV": 8.0}, "colour_CIELAB": {"L*": 70, "a*": 3, "b*": -4, "C*": 5}, "sunlight_absorbed_by_an_opaque_piece_percent": 55, "daylight_through_a_10_nm_film_percent": 33, "width_of_hyperbolic_range_eV": 0.0, "absorption_of_a_small_sphere_in_water_um2_per_um3": {"400 to 700 nm": 14, "700 to 1350 nm": 5.7}, "mean_interband_ε2_from_800_to_2500_nm": 16}, "structure": {"cell": {"a": 4.039, "b": 4.398, "c": 10.843}, "sites": [["Ca", "2a", 0, 0, 0], ["Y", "2b", 0.5, 0, 0.277], ["Ga", "2b", 0.5, 0, 0.5661], ["Ge", "2a", 0, 0, 0.7178]], "relaxed_in": "r²SCAN", "starting_structure": "a calculated one from the Alexandria database"}, "ground_state": {"method": "r²SCAN", "program": "dft", "energy_above_hull_meV_per_atom": 42, "magnetic_order": "ferromagnetic", "kind_of_order_is_decided_in_this_method": false}, "notes_on_the_results": {"notes": ["The free electrons' plasma energy is 2.81 eV (3.0 along a, 3.1 along b and 2.2 along c). The plasmon is given for light polarised along b, where the crystal conducts best. That polarisation's ε₁ first rises through zero at 0.79 eV, but with an ε₂ of 12 that is too damped to count as a plasmon. The lowest zero that is sharp, or has little loss, is the plasmon at 13.80 eV.", "Up to 8 eV, the mean ε₂ of the transitions between bands has local peaks of 21 at 0.4 eV, 18 at 1.7 eV and 15 at 2.6 eV. For light polarised along b, the ε₂ of the transitions between bands is already over 1 at 0.3 eV, the lowest energy that is looked at, so no onset is given. A clear window, in which it stays under 1 just above the plasmon, is looked for only where the plasmon lies under 5 eV.", "At 633 nm, by axis, ε is 5.6 + 22i along a, 2.3 + 9.3i along b and 4.6 + 14i along c. Depending on the polarisation, it reflects 51% along a, 37% along b and 44% along c, a contrast of 15 points by the unrounded values.", "The absorption of a small sphere of it in water has no strong, clear peak between 0.5 and 5 eV, but rises to 58 μm² per μm³ by 5 eV. The sphere's plasmon needs ε₁ near −3.5 and a small ε₂.", "From 3.06 eV to 5.44 eV, ε₁ is negative for one polarisation and positive for another, and that is the widest of several such stretches. But to count as hyperbolic it has to be larger in size than ε₂ in both, and no such range is 0.05 eV wide. Within that stretch it comes nearest at 4.92 eV, where ε is −2.3 + 7.7i along a, −0.66 + 9.9i along b and 1.7 + 7.0i along c.", "The remaining notes are on the crystal's structure and ground state.", "The magnetic order is undecided, since the lowest states are too close to rank with confidence. DFT often gives a metal weak moments that the real one lacks, so this one's may not be real."]}, "run_times": {"this_property": ["r²SCAN single point with independent-particle optics (4 atoms, 2,160 k-points, 1,080-point k-mesh for the optics, 63 bands, k·p interpolation between the k-points, spin-polarised): 61 s on 16 vCPUs (AMD EPYC)."]}}